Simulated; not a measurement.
{"formula": "SrBi3O4I3", "space_group": "I4mm", "property": "spin–orbit splittings at the band edges", "method": {"name": "r²SCAN with spin–orbit coupling", "program": "dft", "known_error": "In our tests on 11 semiconductors with no atom heavier than tellurium, r²SCAN's split-off energies were typically 5% under the measured ones (in Carrier and Wei, arXiv:cond-mat/0403409), while its gaps are usually too narrow, and its spin splittings have had only one test against measurement (Sakano et al., arXiv:1205.3005)."}, "notes": ["The bands, and so the gap, were made self-consistent with spin–orbit coupling, with no atom moved.", "The ground state's gap with the coupling is from another run, whose band edges were sought in another way.", "The remaining notes are on the crystal's structure and ground state.", "The ground state's two gaps alone don't show whether spin–orbit coupling has inverted the bands.", "With spin–orbit coupling a gap in r²SCAN+rVV10 is usually too narrow, unless the bands are inverted, so it needn't be nearer the real one than the gap without."], "caution": "The crystal's structure or ground state is in some doubt; see the notes after the results.", "structure": {"cell": {"a": 4.02, "c": 31.905}, "sites": [["Sr", "2a", 0, 0, 0], ["Bi", "2a", 0, 0, 0.2799], ["Bi", "2a", 0, 0, 0.4253], ["Bi", "2a", 0, 0, 0.7042], ["O", "4b", 0, 0.5, 0.244], ["O", "4b", 0, 0.5, 0.4543], ["I", "2a", 0, 0, 0.1504], ["I", "2a", 0, 0, 0.5583], ["I", "2a", 0, 0, 0.8409]], "relaxed_in": "r²SCAN+rVV10", "starting_structure": "a calculated one from the Materials Project"}, "values": {"r²SCAN_gap_without_the_coupling_eV": 0.33, "r²SCAN_gap_with_the_coupling_eV": 0.0}, "ground_state": {"method": "r²SCAN+rVV10", "program": "dft", "energy_above_hull_meV_per_atom": 49, "magnetic_order": "none"}, "notes_on_the_results": {"notes": ["With the coupling any gap is under 0.05 eV in this functional, so there are no band edges to tell of.", "HSE06 with the coupling keeps a gap, of 0.37 eV.", "The remaining notes are on the crystal's structure and ground state.", "In r²SCAN+rVV10, a gap as narrow as this crystal's is often half the real one, or less."]}, "run_times": {"this_property": ["r²SCAN single point, 2 runs (11 atoms): 12 s (49 k-points) and 38 s (243 k-points) on 4 vCPUs (Intel Xeon).", "r²SCAN single point with band energies, 2 runs (11 atoms, 81 k-points): 20 s (bands at 15 k-points) and 58 s (bands at 73 k-points) on 4 vCPUs (Intel Xeon).", "r²SCAN+SOC single point with band energies (11 atoms, 81 k-points, with a search for the band edges over many further k-points): 38 s on 16 vCPUs (AMD EPYC).", "Together these used 19 vCPU-minutes."]}}